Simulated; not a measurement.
{"formula": "Zr3VRu4", "space_group": "P4/mmm", "property": "relaxed structure and formation energy", "method": {"name": "r²SCAN", "program": "dft", "known_error": "On magnetic metals in our tests, it missed measured formation enthalpies by 0.08 eV per atom and volumes by 2% on average. Its competing phases and elements may have used any of our builds. Put on one zero, their energies agreed within 0.13 meV per atom in nine of ten, but about one magnetic run in fifty ended in another state."}, "notes": ["A learned potential took the relaxation's first steps, and DFT finished it. No distortion of lower symmetry was looked for, except any that an order of spins or orbitals brings, so the crystal may be unstable against one.", "The hull is built from a list of measured and predicted phases of these elements, in the same method. Most of those were relaxed by a learned potential and then loosely by DFT, which in a few left the potential's cell as it was.", "In our tests the cohesive energies of 22 transition metals missed by 0.4 eV per atom on average, and a compound carries its elements' errors in proportion.", "The states at the Fermi level are averaged over about 0.1 eV.", "A label such as Zr1 counts that element's sites, in the structure's order.", "The formation energy is relative to ω-Zr (lower in r²SCAN than its usual form), bcc V and hcp Ru.", "Our list of phases has no other structure of this formula, so none was compared.", "r²SCAN can give a metal moments that are too large, or that the real one lacks, and can choose the wrong order."], "structure": {"cell": {"a": 3.214, "c": 12.686}, "sites": [["Zr", "1a", 0, 0, 0], ["Zr", "2g", 0, 0, 0.2602], ["V", "1b", 0, 0, 0.5], ["Ru", "2h", 0.5, 0.5, 0.1291], ["Ru", "2h", 0.5, 0.5, 0.3884]], "relaxed_in": "r²SCAN", "before_relaxation": {"source": "a calculated one from the Alexandria database", "space_group": "P4/mmm", "cell": {"a": 3.215, "c": 12.85}, "sites": [["Zr", "1a", 0, 0, 0], ["Zr", "2g", 0, 0, 0.2588], ["V", "1b", 0, 0, 0.5], ["Ru", "2h", 0.5, 0.5, 0.1293], ["Ru", "2h", 0.5, 0.5, 0.3906]]}}, "values": {"formation_energy_eV_per_atom": -0.559, "energy_above_hull_meV_per_atom": 63, "cohesive_energy_eV_per_atom": 6.42, "band_gap_eV": 0.0, "states_at_fermi_level_per_eV_per_atom": 0.37, "unenhanced_sommerfeld_coefficient_mJ_per_K2_per_mol_of_atoms": 0.86, "density_g_per_cm3": 9.24, "volume_Å3_per_atom": 16.38, "magnetic_order": "antiferromagnetic", "kind_of_order_is_decided_in_this_method": true, "net_moment_μB_per_formula_unit": 0.0, "dimensions_of_bonding": 3, "is_polar": false, "nearest_neighbours_Å": {"V–Ru": 2.68, "Zr–Ru": 2.79}, "neighbours": {"Zr1": "8 Ru at 2.80 Å and 6 Zr (4 at 3.21 and 2 at 3.30 Å)", "Zr2": "8 Ru (4 at 2.79 and 4 at 2.82 Å), 1 V at 3.04 Å and 5 Zr (4 at 3.21 and 1 at 3.30 Å)", "V": "8 Ru at 2.68 Å, 2 Zr at 3.04 Å and 4 V at 3.21 Å", "Ru1": "8 Zr (4 at 2.80 and 4 at 2.82 Å) and 6 Ru (4 at 3.21, 1 at 3.28 and 1 at 3.29 Å)", "Ru2": "4 V at 2.68 Å, 4 Zr at 2.79 Å and 6 Ru (1 at 2.83, 4 at 3.21 and 1 at 3.29 Å)"}, "lowest_mixture_of_other_formulas": [{"formula": "ZrRu", "space_group": "Pm-3m", "share_of_atoms": 0.75, "formation_energy_eV_per_atom": -0.72, "structure_is_from": "the Materials Project"}, {"formula": "V5Ru3", "space_group": "Cmmm", "share_of_atoms": 0.125, "formation_energy_eV_per_atom": -0.367, "structure_is_from": "Alexandria"}, {"formula": "V3Ru5", "space_group": "Pbam", "share_of_atoms": 0.125, "formation_energy_eV_per_atom": -0.29, "structure_is_by_analogy": true}], "energy_above_that_mixture_meV_per_atom": 63}, "run_times": {"relaxation_and_ground_state": ["The learned potential PET-OMat, first guess at the structure, which DFT may not use (8 atoms): 9 s on 4 vCPUs (AMD EPYC).", "r²SCAN single point, 7 runs: from 9 s (8 atoms, 324 k-points, light settings) to 42 s (8 atoms, 676 k-points, spin-polarised) on 4 vCPUs (Intel Xeon), summing to 2.8 min.", "r²SCAN single point, 7 runs (spin-polarised): from 16 s (16 atoms, 216 k-points, light settings) to 70 s (32 atoms, 108 k-points, light settings) on 16 vCPUs (Intel Xeon), summing to 4.0 min.", "r²SCAN relaxation, 3 runs (spin-polarised): from 20 s (8 atoms, 256 k-points, 6 steps) to 30 s (16 atoms, 128 k-points, 4 steps) on 16 vCPUs (Intel Xeon), summing to 78 s.", "r²SCAN single point with band energies (16 atoms, 320 k-points, bands at 166 k-points, spin-polarised): 96 s on 16 vCPUs (Intel Xeon).", "Together these used 2.0 vCPU-hours."]}}